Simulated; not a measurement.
{"formula": "CeNiGe", "space_group": "P6_3/mmc", "property": "effective masses", "method": {"name": "r²SCAN without spin–orbit coupling or phonons, as the bare bands' conductivity masses, averaged over each edge's carriers at 300 K", "program": "The DFT code and BoltzTraP2 26.3.1", "known_error": "Our tests don't cover masses that fail their checks, or that are from a gap under 0.1 eV."}, "notes": ["The remaining notes are on the crystal's structure and ground state.", "r²SCAN leaves the 4f electron of trivalent Ce at the Fermi level, which can make an insulator a metal. A partly filled 4f shell has several states in r²SCAN, and a calculation can end in one that is up to 0.1 eV per atom above the lowest.", "In our tests on intermetallic compounds and pnictides of trivalent Ce, HSE06 closed so narrow a gap in about half, and widened it in most others. So the gap in r²SCAN can be too wide as well as too narrow, and the crystal may be a metal.", "r²SCAN can choose the wrong magnetic order, or give one to a crystal that really has none."], "caution": "Some of these results are doubtful; see the notes after them.", "structure": {"cell": {"a": 4.17, "c": 7.67}, "sites": [["Ce", "2a", 0, 0, 0], ["Ni", "2c", "1/3", "2/3", 0.25], ["Ge", "2d", "1/3", "2/3", 0.75]], "relaxed_in": "r²SCAN", "starting_structure": "a measured one from the Crystallography Open Database"}, "values": {"electron_mass_mₑ": null, "hole_mass_mₑ": null}, "ground_state": {"method": "r²SCAN", "program": "dft", "energy_above_hull_meV_per_atom": 0, "magnetic_order": "antiferromagnetic"}, "notes_on_the_results": {"notes": ["Carrier masses, by BoltzTraP2 on the DFT code's bands in r²SCAN without spin–orbit coupling, whose gap is 0.09 eV. They are averaged over the carriers in all of a band edge's valleys at 300 K, with one relaxation time, and over magnetic domains. The figures in these notes are only a guide, and aren't given as values.", "Electrons: 9.61 mₑ in the ab plane and 2.05 along c, with a harmonic mean of 4.31. Their density-of-states mass, with all bands and valleys, is 5.95 mₑ. Two bands of one spin meet at the edge, to within 5 meV.", "Holes: 1.37 mₑ in the ab plane and 8.39 along c, with a harmonic mean of 1.90. Their density-of-states mass, with all bands and valleys, is 5.95 mₑ. At the edge's own wavevector, the next band of its spin lies 0.03 eV lower. Among the states within 0.1 eV of the edge, that vertical distance falls to zero.", "The magnetic cell is twice as large as the crystal's primitive cell. That folds the bands, so the next band can be the same one, brought from another wavevector.", "With a gap under 0.1 eV the masses are unsure, since a slight error in the levels could close it, or change a light mass greatly.", "The remaining notes are on the crystal's structure and ground state.", "The crystal's relaxation began in space group Pnma with 12 atoms in the primitive cell, and ended within 0.03 Å of the higher symmetry of space group P6_3/mmc."]}, "run_times": {"this_property": ["r²SCAN single point with band energies, 6 runs (12 atoms, 168 k-points, spin-polarised): from 29 s (bands at 52 k-points) to 86 s (bands at 320 k-points) on 16 vCPUs (AMD EPYC), summing to 5.9 min.", "r²SCAN single point with band energies (12 atoms, 168 k-points, bands at 2 k-points, spin-polarised): 68 s on 4 vCPUs (AMD EPYC).", "BoltzTraP2, band interpolation and Boltzmann transport (12 atoms, 36 bands, 643 irreducible k-points): 32 s on 4 vCPUs (AMD EPYC).", "Together these used 1.7 vCPU-hours."]}}